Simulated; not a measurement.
{"formula": "Cd2OBrF", "space_group": "C2/m", "property": "orbital make-up of the electronic states", "method": {"name": "r²SCAN, with Löwdin's projections of the states", "program": "our DFT code", "known_error": "In our tests on 61 crystals, our DFT code and VASP agreed within 0.05 eV on a centre and 1 point on a share nine times in ten, but another choice of orbitals often changes a share by 10 to 60% of itself, and typically moves a centre by 0.1 eV, or by 0.3 for an early metal's d and 0.7 for a metal's p."}, "notes": ["Our DFT code projects the states on free atoms' orbitals, made orthogonal by Löwdin's method, and our own script averages over energy, so counts and shares are approximate.", "A shell's centre is the mean energy of the middle 80% of its filled states, over all its element's atoms, and its marks are the means around their 10% and 90% points. Its count includes its share of the bonds, so a formally empty shell has one too.", "What a shell has below the lowest energy that is counted, as in the 2s bands of N, O and F, is left out, so its count can be short.", "In our tests against measurement (in arXiv:1505.05245 and arXiv:2007.11150), r²SCAN put the d states of Zn and Cd 1.6 to 3.2 eV too high.", "Energies are from the valence-band top, and states are counted down to −12 eV, or −17 for Cd 4d. A shell may have gaps between its marks, so its centre is a mean and needn't be a level. Weight in a distant band can pull a mark far out, and the centre too.", "The shares of the highest filled and the lowest empty state are means over any states that are degenerate with them. Those within 0.3 eV can differ, since a flatter band nearby can outweigh that state.", "These states are calculated without spin–orbit coupling, which would split Br 4p.", "The remaining notes are on the crystal's structure and ground state.", "The gap of an oxide of Zn, Cd, In or tetravalent Sn in r²SCAN is often half the real one."], "caution": "Some of these results are doubtful; see the notes after them.", "structure": {"cell": {"a": 12.75, "b": 3.9, "c": 9.371, "beta": 127.82}, "sites": [["Cd", "4i", 0.0745, 0, 0.3177], ["Cd", "4i", 0.3292, 0, 0.9587], ["O", "4i", 0.1311, 0, 0.906], ["Br", "4i", 0.3319, 0, 0.4095], ["F", "4i", 0.4222, 0, 0.8169]], "relaxed_in": "r²SCAN", "starting_structure": "a calculated one from the Alexandria database"}, "values": {"filled_shells": {"Cd 4d": {"electrons_per_atom": 10.0, "centre_eV": -6.55, "lower_mark_eV": -7.2, "upper_mark_eV": -5.0}, "O 2p": {"electrons_per_atom": 5.3, "centre_eV": -1.17, "lower_mark_eV": -4.9, "upper_mark_eV": -0.1}, "Br 4p": {"electrons_per_atom": 5.6, "centre_eV": -2.02, "lower_mark_eV": -4.0, "upper_mark_eV": -0.8}, "F 2p": {"electrons_per_atom": 5.8, "centre_eV": -3.62, "lower_mark_eV": -5.9, "upper_mark_eV": -1.9}}, "shares_within_0.3_eV_of_the_valence_band_top_percent": {"O 2p": 77, "Cd 4d": 10, "F 2p": 5, "Br 4p": 5, "the rest": 4}, "shares_within_0.3_eV_of_the_conduction_band_bottom_percent": {"Br 4p": 4, "O 2p": 3, "F 2p": 1, "the rest": 92}, "shares_of_the_highest_filled_state_percent": {"O 2p": 79, "Cd 4d": 10, "F 2p": 5, "Br 4p": 4, "the rest": 3}, "shares_of_the_lowest_empty_state_percent": {"Br 4p": 2, "the rest": 97}}, "ground_state": {"method": "r²SCAN", "program": "our DFT code", "energy_above_hull_meV_per_atom": 66, "magnetic_order": "none"}, "notes_on_the_results": {"notes": ["The rest of the states lies in shells that aren't named, such as most elements' outer s, or in no orbital, as between the atoms. At the conduction-band bottom it is so large that the named shells are a poor description. Most metals' empty p shells aren't projected on, so their neighbours' counts and shares take in part of that weight."]}, "run_times": {"this_property": ["Our DFT code, r²SCAN single point with density of states (10 atoms, 7×7×7 k-mesh, 15×15×15 k-mesh for the density of states): 80 s on 16 vCPUs (Intel Xeon)."]}}